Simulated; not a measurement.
{"formula": "Cs4KCuO2S", "space_group": "P4/mmm", "property": "Bader charges", "method": {"name": "r²SCAN+rVV10, with Bader's analysis of the density", "program": "our DFT code", "known_error": "In our tests on over 100 crystals, our DFT code's and VASP's mean charges of an element differed by 0.01 e in the median, and by about 0.3 e at most, in perchlorates, where our DFT code's match a calculation with all the electrons."}, "notes": ["A Bader charge is not an oxidation state: in a salt it's usually smaller, and in an alloy it also counts how the atoms share the space.", "Our own script averages the atoms' charges, and gives any maximum of the density on a bond between two like atoms of a non-metal or metalloid to those atoms.", "The remaining notes are on the crystal's structure and ground state.", "r²SCAN binds monovalent Cu in oxides too weakly against divalent Cu and the metal, by about 0.1 eV for each Cu atom in our test against measurement. So it makes Cu₂O unstable against CuO and Cu, though the real one is stable.", "r²SCAN+rVV10 puts Cu's and Ag's filled d levels too high, so such a compound's gap is typically 0.6 to 1.1 eV too narrow, and can close."], "structure": {"cell": {"a": 5.834, "c": 8.654}, "sites": [["Cs", "4i", 0, 0.5, 0.2525], ["K", "1a", 0, 0, 0], ["Cu", "1b", 0, 0, 0.5], ["O", "2g", 0, 0, 0.2941], ["S", "1c", 0.5, 0.5, 0]], "relaxed_in": "r²SCAN+rVV10", "starting_structure": "a calculated one from the Open Quantum Materials Database"}, "values": {"mean_charges_e": {"Cs": 0.75, "K": 0.82, "Cu": 0.35, "O": -1.34, "S": -1.5}, "mean_basin_volumes_Å3": {"Cs": 38.5, "K": 21.2, "Cu": 25.6, "O": 16.4, "S": 45.9}}, "ground_state": {"method": "r²SCAN+rVV10", "program": "our DFT code", "energy_above_hull_meV_per_atom": 48, "magnetic_order": "none"}, "notes_on_the_results": {"notes": ["The basins leave out 5% of the cell, where the density is under 0.001 electrons per bohr³."]}, "run_times": {"this_property": ["Our DFT code, r²SCAN+rVV10 single point with Bader charges (9 atoms, 150 k-points): 23 s on 4 vCPUs (Intel Xeon)."]}}